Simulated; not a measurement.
{"formula": "Zr2VMo3", "space_group": "R-3m", "property": "surface energy and work function", "of": {"face": "(1 0 -1 1)", "termination": "half a plane of Mo, with Zr at 0.54 Å beneath it as cut"}, "method": {"name": "r²SCAN on a slab", "program": "dft", "known_error": "In our r²SCAN tests, work functions were 0.2 eV too low on average and up to 0.7 (37 faces of 16 crystals), and five elements' mean surface energies within 21% of measurement; compounds' are untested."}, "notes": ["The surface stress is rough: in our test on one face of a metal, it went from 0.8 to 1.9 N/m with the mesh and the thickness.", "The cut leaves half of one plane on each side, and a face that ends in a whole plane can have very different values.", "The cut breaks 28.5 Zr–Mo (3.12 to 3.13 Å), 12.2 Zr–Zr (3.26 to 3.27 Å), 8.1 Mo–Mo (2.66 Å), 8.1 Zr–V (3.12 Å) and 4.1 V–Mo (2.67 Å) bonds per nm², for the two new faces together.", "The slab is bare and stoichiometric. A learned potential (PET-OMat) chose its cut and starting positions, from which r²SCAN relaxed it. A reconstruction may have been missed, and no other thickness was tried."], "structure": {"cell": {"a": 5.317, "c": 13.082}, "sites": [["Zr", "6c", 0, 0, 0.375], ["V", "3a", 0, 0, 0], ["Mo", "9d", 0.5, 0, 0.5]], "relaxed_in": "r²SCAN", "starting_structure": "a calculated one from the Alexandria database", "slab": {"atoms": 48, "thickness_A": 17.4, "surface_cell": {"a": 5.33, "b": 9.22, "gamma": 90.2}}}, "values": {"surface_energy_J_per_m2": 2.86, "work_function_eV": 3.14, "tensile_surface_stress_averaged_over_directions_N_per_m": 2.2, "outer_atoms_move_out_from_slab_middle_A": {"Mo": -0.32}}, "ground_state": {"method": "r²SCAN", "program": "dft", "energy_above_hull_meV_per_atom": 0, "magnetic_order": "none"}, "notes_on_the_results": {"notes": ["Another cut of this face gives 2.75 J/m², as the mean of its two sides."]}, "run_times": {"this_property": ["The learned potential PET-OMat, first guess at the structure, which DFT may not use (6 atoms): 9 s on 4 vCPUs (AMD EPYC).", "The learned potential PET-OMat, screening and relaxations of candidate slabs, 4 runs (at most 112 atoms): from 37 s (1 face) to 2.1 min (12 faces) on 16 vCPUs, summing to 4.5 min.", "r²SCAN relaxation in a fixed cell, 6 runs (cell with vacuum): from 26 s (24 atoms, 49 k-points, 6 steps) to 2.0 min (48 atoms, 28 k-points, 7 steps) on 16 vCPUs (AMD EPYC), summing to 7.4 min.", "r²SCAN single point, 9 runs: from 27 s (24 atoms, 121 k-points, cell with vacuum) to 90 s (48 atoms, 66 k-points, cell with vacuum) on 16 vCPUs, summing to 9.8 min.", "r²SCAN single point, 3 runs (6 atoms): from 39 s (1,815 k-points) to 3.3 min (2,178 k-points) on 4 vCPUs, summing to 6.6 min.", "Together these used 6.2 vCPU-hours.", "These runs were for 6 cuts of its faces together."]}}